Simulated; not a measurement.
{"title": "HF breaking the Si–N back bond (to *N) of (*N)₂(*NH)Si(NH₂), with H₂O as the proton's relay, on amorphous Si₃N₄ with 4.3 NH₂ and 4.3 NH per nm², at site 2", "sort": "cleavage of a back bond", "process": "chemical etching, by neutral molecules or atoms in a vacuum, with no ions, light or solvent", "equation": "(*N)₂(*NH)Si(NH₂) + HF(g) + H₂O(g) → (*N)(*NH)SiF(NH₂) + *NH + H₂O(g)", "notation": "A star marks an atom that is bound to the rest of the solid, a dot a dangling bond, and (g) one molecule or atom in the gas.", "surface": "amorphous Si₃N₄ with 4.3 NH₂ and 4.3 NH per nm². The values are those of this slab's site 2 alone, and a glass's other sites can differ widely, even with the same formula.", "molecules": ["HF, hydrogen fluoride", "H₂O, water"], "series": [{"series": "A molecule breaks one of a surface atom's bonds (the etchant: HF; the surface: amorphous Si₃N₄ with 4.3 NH₂ and 4.3 NH per nm²; the site: 2; the bond: to *N (a back bond); the atom's end groups: (NH₂); the atom's bonds to the solid: 3)", "what_changes": "the proton's relay", "here": "H₂O"}, {"series": "A molecule breaks one of a surface atom's bonds (the etchant: HF; the proton's relay: H₂O; the surface: amorphous Si₃N₄ with 4.3 NH₂ and 4.3 NH per nm²; the site: 2; the atom's end groups: (NH₂); the atom's bonds to the solid: 3; the kind of bond: one to the solid)", "what_changes": "the bond", "here": "to *N (a back bond)"}, {"series": "A molecule breaks one of a surface atom's bonds (the etchant: HF; the proton's relay: H₂O; the surface: amorphous Si₃N₄ with 4.3 NH₂ and 4.3 NH per nm²; the site: 2; the bond: to *N (a back bond); the atom's bonds to the solid: 3)", "what_changes": "the atom's end groups", "here": "(NH₂)"}, {"series": "A molecule breaks one of a surface atom's bonds (the etchant: HF; the proton's relay: H₂O; the atom's end groups: (NH₂); the atom's bonds to the solid: 3; the kind of bond: one to the solid)", "what_changes": "the surface and its site, and where an atom has unlike bonds the one that breaks", "here": "amorphous Si₃N₄ with 4.3 NH₂ and 4.3 NH per nm²; site 2; (*N)₂(*NH)Si(NH₂); bond to *N (a back bond)"}], "method": {"slab": "The slab was cut from a glass that learned NEP potentials quenched from the melt, and that r²SCAN+rVV10 relaxed to zero stress. Its lower part is held, and the cut bonds there are capped with H. The learned PET-MAD-S 1.6 annealed both the glass and the slab's top, and r²SCAN+rVV10 then chose among several forms. For this record DFT relaxed all but the 39 held atoms of the slab's 105 (Si₃₁N₄₆H₂₈), in a periodic cell of 10.73 by 10.87 Å at 87° (1.16 nm²) that is 22.5 Å high. The cell's sides and the held atoms' places were set beforehand, with our DFT code, another plane-wave PAW code.", "dft": "Plane-wave PAW DFT in VASP 6.6.1, with a cutoff of 500 eV, the Γ point alone, Gaussian smearing of 0.01 eV and a dipole correction. Each gas is one molecule in a box, at the same cutoff. The PAW datasets are VASP's F_GW_new, H_GW, N_GW_new, O_GW_new and Si, whose projectors are applied in real space on slabs. Structures were converged on r²SCAN+rVV10's own forces, to 0.03 eV/Å unless a doubt says otherwise, by our optimiser, in which a learned potential only chooses the next point. A few later relaxations took BFGS steps instead. Each energy is then a single point from a fresh start, with its total moment held at a whole number. Where a closed shell on a slab had orbitals that polarise easily, or a narrow gap, a start with opposed moments was tried too, and a triplet if that won, if the gap was narrow or, in r²SCAN+rVV10, if one atom had filled and empty levels close together. A molecule with a small gap was tried at other total moments. Other methods began from r²SCAN+rVV10's moments, and on a slab kept an open shell's total. The lowest state is given, and that search can miss a lower one. The values in HSE06-D3(BJ), rev-vdW-DF2 and RPBE are such single points on r²SCAN+rVV10's structures, and not those methods' own minima or saddles. RPBE has no dispersion term, so can put a state that dispersion binds, as it does a large adsorbed molecule, far too high. Short launches in RPBE start each run, seed its spins, and print the charges of r²SCAN+rVV10's orbitals, which they then hold still. Their energies and forces, of which VASP can warn, aren't used. HSE06's exact exchange is on VASP's coarser grid (PRECFOCK = Fast), which by an estimate puts about 1% of such cases off by 0.02 to 0.05 eV, or over 10% of a small value.", "search": "Paths were searched with the potential PET-MAD (PET-MAD-S 1.6, learned from r²SCAN without spin), with D3(BJ) added. From 2 choices of reacting atoms it relaxed 314 poses with the bonds half made, tried to climb from 34 of them to saddles, and drove the bonds from 30 other starts, and found 5 paths, repeats included. 3 of the lowest paths were then tried in DFT. The record gives one that runs downhill from the gas if there is one, and otherwise the lowest, preferring those without side reactions. Each saddle has a negative curvature in DFT, and was followed down on both sides. A lower path, or another reaction altogether, may exist. Any barrier between the gas and the path's start wasn't searched for in DFT. Beside those counts, a second search from 33 new starts, with another learned potential, offered DFT no further path. The lowest product was also sought by a second search, from new starts. Adsorbed forms were then sought again, by 350 relaxations on PET-MAD, this time also keeping those in which a proton passes to a base. Some began on the nearby NH₂ groups, which was only tried for hydrogen halides. DFT relaxed 3 of the new forms, which gave the adsorbed complex.", "zero_point_terms": "They are harmonic, from the vibrations of 15 atoms at and around the reacting bonds, with all the others held. DFT's are from central differences of 0.03 Å, which soften the turning of an X–H, so that a free H₂'s or HF's reads up to about 200i cm⁻¹. "}, "known_errors": ["Where 17 saddles from the same search were set against experiments, mostly for small molecules on silicon and metals, r²SCAN+rVV10's energy from the gas was off by 0.38 eV on average (70% of their mean size), and too low in 16. Against seven measured activation energies of eliminations from silanes, halodisilanes and germanes in the gas, r²SCAN+rVV10 with zero-point terms was off by 0.18 eV on average (8%), and missed our mark on the changes between like reactions (0.28 eV off, or about 100% of their mean size). On those molecules ωB97M-V (7%) and CCSD(T) (5%) met our marks. The highest step of one atom's removal didn't predict the measured activation energies of eight whole etches of Si and SiO₂, and missed our mark. Three of those, all by halogens or their atoms, had a stage for which no path to a stable product was found, and the other five were off by 0.8 eV on average (about 80%). These checks, and any counts of repeated searches, are from calculations in our DFT code, another code. The quickest 26 of 28 steps that were searched afresh in both codes had the same sort of outcome, though in one a search found only a part of the path. Their r²SCAN+rVV10 barriers and other energies differed by a mean 0.018 eV (under 2%), and by at most 0.05 eV but for two reaction energies (0.13 and 0.28 eV), whose searches probably found different products. The other 2 weren't compared.", "In a random 44 steps with a whole barrier, a harder search from another seed moved that by a mean 0.04 eV (3%), and lowered no highest saddle by over 0.05 eV, but in two it found only a barrier 0.3 or 0.5 eV (5 or 48%) higher. Of eight with a partial or stray path, it lowered one by 1.05 eV (75% of those barriers' mean). Of 11 with no barrier, it gave a saddle in one. ", "Energies are electronic ones, extrapolated to no smearing, with no zero-point, thermal or entropy terms and no spin–orbit coupling. They hold for this slab and coverage, and the slab's size wasn't varied for this case.", "A lower adsorbed form may still lie nearby. "], "doubts": ["This is one patch of 1.2 nm² of one glass, whose sites differ from each other and from other patches'. Its top has tetrahedra that share an edge, which may be unusually reactive.", "Some of these results are doubtful; see the notes after them."], "reacting_bonds": {"mechanism_searched": "The reacting Si atom gains F, and the N atom from which it parts gains H. The proton goes by way of H₂O, which takes it and gives up one of its own.", "site_and_mechanism": "by a relay", "bonds_to_form": ["Si62–F106", "O108–H107", "N56–H109"], "bonds_to_break": ["F106–H107", "O108–H109", "Si62–N56"]}, "outcome": "Three saddles were found on the path.", "values": [{"quantity": "barrier", "definition": "The energy of saddle 1 less that of the adsorbed complex. It's the path's largest rise from a minimum to a later saddle. The path itself starts 0.40 eV above the latter, and no barrier between those two was calculated.", "eV": {"r²SCAN+rVV10": 1.38, "HSE06-D3(BJ)": 1.54, "rev-vdW-DF2": 1.36, "RPBE": 1.55}, "agreement": "The slab's 3 methods with dispersion span 0.18 eV, or 13% of r²SCAN+rVV10's value.", "zero_point_term_to_add_eV": {"r²SCAN+rVV10": -0.1}}, {"quantity": "saddle's energy from the gas", "definition": "The energy of saddle 1 less that of the reactants apart. It's negative where the saddle lies below the gas's level.", "eV": {"r²SCAN+rVV10": -0.37, "HSE06-D3(BJ)": -0.15, "rev-vdW-DF2": -0.32, "RPBE": 0.53}, "agreement": "The slab's 3 methods with dispersion agree on the sign, and span 0.22 eV, or 59% of r²SCAN+rVV10's value. RPBE, without dispersion, has the opposite sign to r²SCAN+rVV10.", "zero_point_term_to_add_eV": {"r²SCAN+rVV10": 0.08}}, {"quantity": "reverse barrier", "definition": "The energy of saddle 1 less that of the path's end. It's the largest such rise on the way back from the path's end.", "eV": {"r²SCAN+rVV10": 1.44, "HSE06-D3(BJ)": 1.55, "rev-vdW-DF2": 1.14, "RPBE": 1.22}, "agreement": "The slab's 3 methods with dispersion span 0.41 eV, or 28% of r²SCAN+rVV10's value.", "zero_point_term_to_add_eV": {"r²SCAN+rVV10": -0.17}}, {"quantity": "adsorption energy", "definition": "The energy of the adsorbed complex less that of the reactants apart. It's negative where the gas binds, before it reacts. Only places near the reacting sites were searched.", "eV": {"r²SCAN+rVV10": -1.74, "HSE06-D3(BJ)": -1.69, "rev-vdW-DF2": -1.68, "RPBE": -1.02}, "agreement": "The slab's 3 methods with dispersion agree on the sign, and span 0.06 eV, or 3% of r²SCAN+rVV10's value. RPBE, without dispersion, has the same sign as r²SCAN+rVV10.", "zero_point_term_to_add_eV": {"r²SCAN+rVV10": 0.19}}, {"quantity": "reaction energy", "definition": "The energy of the products apart less that of the reactants apart. It's negative where the step releases energy. The surface after was relaxed from this path's end, and may not be in its lowest form.", "eV": {"r²SCAN+rVV10": -1.22, "HSE06-D3(BJ)": -1.18, "rev-vdW-DF2": -0.94, "RPBE": -0.57}, "agreement": "The slab's 3 methods with dispersion agree on the sign, and span 0.28 eV, or 23% of r²SCAN+rVV10's value. RPBE, without dispersion, has the same sign as r²SCAN+rVV10.", "zero_point_term_to_add_eV": {"r²SCAN+rVV10": 0.17}}, {"quantity": "reaction energy to the lowest product found", "definition": "The same equation's energy, to the lowest product of a separate search over sites and conformers, which a learned potential proposed and DFT relaxed. No path to that product was calculated. This case's series take this value. Its route or site: by a relay. In it N48 is bonded to H109, Si31 and Si61; Si62 is bonded to F106, N56, N94 and N68; F106 is bonded to Si62; H109 is bonded to N48.", "eV": {"r²SCAN+rVV10": -2.28, "HSE06-D3(BJ)": -2.14, "rev-vdW-DF2": -1.92, "RPBE": -1.76}, "agreement": "The slab's 3 methods with dispersion agree on the sign, and span 0.36 eV, or 16% of r²SCAN+rVV10's value. RPBE, without dispersion, has the same sign as r²SCAN+rVV10."}, {"quantity": "reaction energy before anything leaves", "definition": "The energy of the path's end less that of the reactants apart. In r²SCAN+rVV10 the path's end lies 0.34 eV above the lowest adsorbed product found.", "eV": {"r²SCAN+rVV10": -1.81, "HSE06-D3(BJ)": -1.7, "rev-vdW-DF2": -1.46, "RPBE": -0.68}, "agreement": "The slab's 3 methods with dispersion agree on the sign, and span 0.35 eV, or 19% of r²SCAN+rVV10's value. RPBE, without dispersion, has the same sign as r²SCAN+rVV10.", "zero_point_term_to_add_eV": {"r²SCAN+rVV10": 0.25}}, {"quantity": "desorption energy of what leaves", "definition": "The energy of the products apart less that of the path's end. It includes the surface's relaxation afterwards, and no barrier to it was searched for. In r²SCAN+rVV10 its surface after the step lies 1.07 eV above the lowest product found, so a better way to the gas may need up to that much less. In r²SCAN+rVV10 the path's end lies 0.34 eV above the lowest adsorbed product found.", "eV": {"r²SCAN+rVV10": 0.59, "HSE06-D3(BJ)": 0.52, "rev-vdW-DF2": 0.52, "RPBE": 0.12}, "agreement": "The slab's 3 methods with dispersion agree on the sign, and span 0.07 eV, or 12% of r²SCAN+rVV10's value. RPBE, without dispersion, has the same sign as r²SCAN+rVV10.", "zero_point_term_to_add_eV": {"r²SCAN+rVV10": -0.08}}, {"quantity": "reaction energy to the lowest adsorbed product found", "definition": "The energy of a lower form of the path's end less that of the reactants apart. DFT had met it in this case's searches, and relaxed it again, but no path to it is given. The atoms that are to leave lie up to 0.2 Å from their places at the path's end, and the others up to 1.7 Å. No bond's length differs by over 15%. This adsorbed product's surface isn't in the lowest product's form, on which a lower adsorbed state probably exists.", "eV": {"r²SCAN+rVV10": -2.15, "HSE06-D3(BJ)": -2.04, "rev-vdW-DF2": -1.81, "RPBE": -1.03}, "agreement": "The slab's 3 methods with dispersion agree on the sign, and span 0.34 eV, or 16% of r²SCAN+rVV10's value. RPBE, without dispersion, has the same sign as r²SCAN+rVV10.", "zero_point_term_to_add_eV": {"r²SCAN+rVV10": 0.26}}, {"quantity": "desorption energy from the lowest adsorbed product found", "definition": "The energy of the products apart less that of this adsorbed product. It includes the surface's relaxation afterwards, and no barrier to it was searched for. Here the surface was relaxed from this product, and in r²SCAN+rVV10 lies 0.27 eV below the path's own surface after the step. In r²SCAN+rVV10 its surface after the step lies 0.80 eV above the lowest product found, so a better way to the gas may need up to that much less.", "eV": {"r²SCAN+rVV10": 0.66, "HSE06-D3(BJ)": 0.6, "rev-vdW-DF2": 0.59, "RPBE": 0.2}, "agreement": "The slab's 3 methods with dispersion agree on the sign, and span 0.07 eV, or 11% of r²SCAN+rVV10's value. RPBE, without dispersion, has the same sign as r²SCAN+rVV10.", "zero_point_term_to_add_eV": {"r²SCAN+rVV10": -0.09}}], "rate_constants": {"about": "log₁₀ of rates in s⁻¹ over one saddle at one site, by harmonic transition-state theory. Each takes its method's energies, and r²SCAN+rVV10's quantum vibrations of the atoms that the zero-point terms cover, with those under 50 cm⁻¹ raised to that. The spread is that of the methods with dispersion. It isn't the whole error, since tunnelling, other paths, anharmonic motion and the other atoms' entropy are left out. None is given where a barrier is too low for the theory, or from a molecule that the method binds by under 3kT. They haven't been checked against measurements, and aren't rates of growth or etching.", "tables": [{"of": "From the adsorbed complex over saddle 1. The molecule can desorb instead, so this doesn't rank gases by how readily they react.", "rates": [{"celsius": 25, "log10_per_second": {"r²SCAN+rVV10": -9.1, "HSE06-D3(BJ)": -11.8, "rev-vdW-DF2": -8.7, "RPBE": -12.0}, "spread_in_decades": 3.1}, {"celsius": 250, "log10_per_second": {"r²SCAN+rVV10": 0.3, "HSE06-D3(BJ)": -1.3, "rev-vdW-DF2": 0.5, "RPBE": -1.4}, "spread_in_decades": 1.8}, {"celsius": 600, "log10_per_second": {"r²SCAN+rVV10": 5.3, "HSE06-D3(BJ)": 4.3, "rev-vdW-DF2": 5.4, "RPBE": 4.3}, "spread_in_decades": 1.1}]}, {"of": "Backwards from the path's end over saddle 1. The molecule can desorb instead, so this doesn't rank gases by how readily they react. ", "rates": [{"celsius": 25, "log10_per_second": {"r²SCAN+rVV10": -9.1, "HSE06-D3(BJ)": -11.0, "rev-vdW-DF2": -4.0, "RPBE": null}, "spread_in_decades": 7.0}, {"celsius": 250, "log10_per_second": {"r²SCAN+rVV10": 0.1, "HSE06-D3(BJ)": -1.0, "rev-vdW-DF2": 3.0, "RPBE": null}, "spread_in_decades": 4.0}, {"celsius": 600, "log10_per_second": {"r²SCAN+rVV10": 5.0, "HSE06-D3(BJ)": 4.3, "rev-vdW-DF2": 6.7, "RPBE": null}, "spread_in_decades": 2.4}]}]}, "notes": ["Where two minima follow each other on the path, the saddle between them wasn't located. They can differ in conformation or in bonding."], "states": {"about": "All of these are r²SCAN+rVV10's, unless a key names another method. An atom's number is its place in the cell, and a bonded neighbour is any atom within about 1.3 times the sum of the covalent radii, which at a saddle can be a mere contact. Energies count from the surface before the step, with any arriving gas far away. An imaginary wavenumber is from DFT's curvature along a direction that the optimiser's model gave, so its size is roughly a lower limit. Stiff vibrations are the harmonic ones above 1300 cm⁻¹, of the atoms around the reacting bonds alone. A slab's gap and edges are those of the whole thin slab at its k-points, surface states and underside included, so they aren't the material's own. Where a molecule has no bound empty level, its LUMO is a state of its box. The dipole is the whole cell's, and is positive where its positive end is on top. Bader's charges are from VASP's smooth valence density, in basins that critic2 found, and in tests lay up to 0.23 e from those of our DFT code (about 6% of Si's, and 10% of H's). ", "in_order": [{"state": "the surface before the step", "is": "a minimum", "lengths_Å": {"Si62–N56": 1.81}, "stiff_vibrations_per_cm": [1531, 3521, 3556, 3645], "bonded_neighbours_Å": {"N56": "Si60 1.71, Si51 1.72, Si62 1.81", "Si62": "N68 1.71, N94 1.71, N56 1.81, N48 1.85"}, "bader_charges_e": {"N56": -2.31, "Si62": 3.07}, "gap_eV": {"r²SCAN+rVV10": 3.74, "HSE06-D3(BJ)": 4.34}, "band_edges_from_the_vacuum_eV": {"r²SCAN+rVV10": {"highest_filled": -4.52, "lowest_empty": -0.78}, "HSE06-D3(BJ)": {"highest_filled": -5.17, "lowest_empty": -0.83}}, "dipole_e_Å": 0.48}, {"state": "the first arriving gas", "is": "a molecule of HF", "lengths_Å": {"F106–H107": 0.92}, "stiff_vibrations_per_cm": [4055], "bonded_neighbours_Å": {"F106": "H107 0.92", "H107": "F106 0.92"}, "bader_charges_e": {"F106": -0.77, "H107": 0.77}, "homo_lumo_gap_eV": {"r²SCAN+rVV10": 9.72, "HSE06-D3(BJ)": 10.73}}, {"state": "the second arriving gas", "is": "a molecule of H₂O", "lengths_Å": {"O108–H109": 0.96}, "stiff_vibrations_per_cm": [1629, 3778, 3882], "bonded_neighbours_Å": {"O108": "H109 0.96, H110 0.96", "H109": "O108 0.96"}, "bader_charges_e": {"O108": -1.25, "H109": 0.62}, "homo_lumo_gap_eV": {"r²SCAN+rVV10": 7.19, "HSE06-D3(BJ)": 7.95}}, {"state": "the adsorbed complex", "is": "a minimum off the path, the lowest that was found with the gas whole, which may lie at another site", "energy_eV": -1.74, "lengths_Å": {"O108–H107": 1.36, "F106–H107": 1.03, "O108–H109": 0.99, "H110–N72": 1.74, "H109–N103": 1.87}, "bonded_neighbours_Å": {"N72": "H90 1.01, Si69 1.76, Si59 1.78", "N103": "H105 1.02, H104 1.02, Si71 1.74", "F106": "H107 1.03", "H107": "F106 1.03", "O108": "H109 0.99, H110 1.00", "H109": "O108 0.99", "H110": "O108 1.00"}, "bader_charges_e": {"N72": -1.92, "N103": -1.64, "F106": -0.82, "H107": 0.74, "O108": -1.33, "H109": 0.66, "H110": 0.65, "sum over the atoms from the gas": -0.1}, "gap_eV": {"r²SCAN+rVV10": 3.88, "HSE06-D3(BJ)": 4.61}, "dipole_e_Å": 0.06}, {"state": "the path's start", "is": "a minimum", "energy_eV": -1.35, "lengths_Å": {"Si62–F106": 3.98, "O108–H107": 1.46, "N56–H109": 2.96, "F106–H107": 0.99, "O108–H109": 0.99, "Si62–N56": 1.81}}, {"state": "saddle 1", "is": "a saddle", "energy_eV": -0.37, "lengths_Å": {"Si62–F106": 3.7, "O108–H107": 1.09, "N56–H109": 1.2, "F106–H107": 1.3, "O108–H109": 1.39, "Si62–N56": 1.96}, "angles_deg": {"H107–F106–Si62": 66, "N56–Si62–F106": 69, "F106–H107–O108": 170, "H109–O108–H107": 99, "O108–H109–N56": 168, "Si62–N56–H109": 93}, "imaginary_wavenumber_per_cm": 622, "bonded_neighbours_Å": {"N56": "H109 1.20, Si60 1.78, Si51 1.78, Si62 1.96", "Si62": "N68 1.69, N94 1.71, N48 1.80, N56 1.96", "F106": "none", "H107": "O108 1.09", "O108": "H110 0.96, H107 1.09", "H109": "N56 1.20"}, "bader_charges_e": {"N56": -2.15, "Si62": 3.03, "F106": -0.81, "H107": 0.69, "O108": -1.28, "H109": 0.55}, "gap_eV": {"r²SCAN+rVV10": 3.71, "HSE06-D3(BJ)": 4.6}, "dipole_e_Å": -0.06}, {"state": "intermediate 1", "is": "a minimum", "energy_eV": -0.69, "lengths_Å": {"Si62–F106": 3.57, "O108–H107": 1.03, "N56–H109": 1.08, "F106–H107": 1.45, "O108–H109": 1.69, "Si62–N56": 2.03}}, {"state": "intermediate 2", "is": "a minimum", "energy_eV": -0.7, "lengths_Å": {"Si62–F106": 3.57, "O108–H107": 1.03, "N56–H109": 1.08, "F106–H107": 1.44, "O108–H109": 1.67, "Si62–N56": 2.03}}, {"state": "saddle 2", "is": "a saddle", "energy_eV": -0.41, "lengths_Å": {"Si62–F106": 3.57, "O108–H107": 1.02, "N56–H109": 1.05, "F106–H107": 1.5, "O108–H109": 1.81, "Si62–N56": 2.3}, "angles_deg": {"H107–F106–Si62": 74, "N56–Si62–F106": 69, "F106–H107–O108": 168, "H109–O108–H107": 94, "O108–H109–N56": 162, "Si62–N56–H109": 89}, "bonded_neighbours_Å": {"N56": "H109 1.05, Si60 1.75, Si51 1.76, Si62 2.30", "Si62": "N68 1.66, N94 1.71, N48 1.76, N56 2.30", "F106": "none", "H107": "O108 1.02", "O108": "H110 0.97, H107 1.02", "H109": "N56 1.05"}, "bader_charges_e": {"N56": -2.04, "Si62": 2.98, "F106": -0.82, "H107": 0.7, "O108": -1.34, "H109": 0.51}, "gap_eV": {"r²SCAN+rVV10": 3.75, "HSE06-D3(BJ)": 4.65}, "dipole_e_Å": -0.16}, {"state": "intermediate 3", "is": "a minimum", "energy_eV": -1.38, "lengths_Å": {"Si62–F106": 3.73, "O108–H107": 1.01, "N56–H109": 1.02, "F106–H107": 1.5, "O108–H109": 2.0, "Si62–N56": 3.17}, "other_bonds_since_the_reactants": "Si62–N91 formed"}, {"state": "intermediate 4", "is": "a minimum", "energy_eV": -1.02, "lengths_Å": {"Si62–F106": 3.29, "O108–H107": 0.99, "N56–H109": 1.05, "F106–H107": 1.68, "O108–H109": 3.05, "Si62–N56": 3.21}, "other_bonds_since_the_reactants": "Si62–N91 formed"}, {"state": "saddle 3", "is": "a saddle", "energy_eV": -0.9, "lengths_Å": {"Si62–F106": 2.68, "O108–H107": 0.99, "N56–H109": 1.05, "F106–H107": 1.68, "O108–H109": 2.85, "Si62–N56": 3.18}, "angles_deg": {"H107–F106–Si62": 120, "N56–Si62–F106": 53, "F106–H107–O108": 159, "H109–O108–H107": 45, "O108–H109–N56": 123, "Si62–N56–H109": 52}, "stiff_vibrations_per_cm": [1501, 1692, 2854, 3261, 3448, 3485, 3556, 3632], "bonded_neighbours_Å": {"N56": "H109 1.05, Si60 1.66, Si51 1.68", "Si62": "N68 1.68, N94 1.71, N48 1.76, N91 1.85", "F106": "none", "H107": "O108 0.99", "O108": "H110 0.97, H107 0.99", "H109": "N56 1.05"}, "bader_charges_e": {"N56": -2.09, "Si62": 3.09, "F106": -0.83, "H107": 0.69, "O108": -1.34, "H109": 0.55}, "gap_eV": {"r²SCAN+rVV10": 4.07, "HSE06-D3(BJ)": 4.87}, "dipole_e_Å": -0.16, "other_bonds_since_the_reactants": "Si62–N91 formed"}, {"state": "the path's end", "is": "a minimum", "energy_eV": -1.81, "lengths_Å": {"Si62–F106": 1.71, "O108–H107": 0.97, "N56–H109": 1.01, "F106–H107": 2.05, "O108–H109": 2.92, "Si62–N56": 3.22}, "stiff_vibrations_per_cm": [1565, 1660, 3454, 3510, 3519, 3565, 3581, 3725], "bonded_neighbours_Å": {"N56": "H109 1.01, Si60 1.67, Si51 1.69", "Si62": "F106 1.71, N68 1.73, N94 1.74, N91 1.84, N48 1.91", "F106": "Si62 1.71", "H107": "O108 0.97", "O108": "H107 0.97, H110 0.97", "H109": "N56 1.01"}, "bader_charges_e": {"N56": -2.01, "Si62": 3.15, "F106": -0.87, "H107": 0.66, "O108": -1.31, "H109": 0.46}, "gap_eV": {"r²SCAN+rVV10": 3.9, "HSE06-D3(BJ)": 4.6}, "dipole_e_Å": 0.23, "other_bonds_since_the_reactants": "Si62–N91 formed"}, {"state": "the surface after the step", "is": "a minimum", "lengths_Å": {"Si62–F106": 1.69, "N56–H109": 1.02, "Si62–N56": 3.2}, "stiff_vibrations_per_cm": [1554, 3446, 3479, 3527, 3581], "bonded_neighbours_Å": {"N56": "H109 1.02, Si60 1.67, Si51 1.69", "Si62": "F106 1.69, N68 1.72, N94 1.75, N91 1.84, N48 1.93", "F106": "Si62 1.69", "H109": "N56 1.02"}, "bader_charges_e": {"N56": -2.0, "Si62": 3.15, "F106": -0.88, "H109": 0.46}, "gap_eV": {"r²SCAN+rVV10": 3.74, "HSE06-D3(BJ)": 4.36}, "band_edges_from_the_vacuum_eV": {"r²SCAN+rVV10": {"highest_filled": -4.67, "lowest_empty": -0.93}, "HSE06-D3(BJ)": {"highest_filled": -5.3, "lowest_empty": -0.94}}, "dipole_e_Å": 0.45, "other_bonds_since_the_reactants": "Si62–N91 formed"}, {"state": "the leaving gas", "is": "a molecule of H₂O", "lengths_Å": {"O108–H107": 0.96}, "stiff_vibrations_per_cm": [1637, 3781, 3885], "bonded_neighbours_Å": {"H107": "O108 0.96", "O108": "H110 0.96, H107 0.96"}, "bader_charges_e": {"H107": 0.62, "O108": -1.24}, "homo_lumo_gap_eV": {"r²SCAN+rVV10": 7.2, "HSE06-D3(BJ)": 7.96}}]}, "structures": {"about": "Positions in Å of the reacting groups and the atoms that hold them, with the vacuum along +z. The minima and saddles are r²SCAN+rVV10's. The slab is periodic in its plane, so two bonded atoms may be printed a cell apart.", "the path's start": "N48 7.78 2.46 11.46; Si51 3.65 2.45 11.61; N56 4.74 1.27 12.21; Si60 3.79 -0.15 12.22; Si62 6.44 1.76 12.54; N68 7.39 0.40 12.91; N91 8.97 3.15 13.92; N94 6.14 2.72 13.95; F106 6.08 -0.90 15.48; H107 5.31 -0.27 15.52; O108 4.27 0.74 15.42; H109 3.56 0.46 14.80; H110 4.79 1.42 14.95", "saddle 1": "N48 7.83 2.47 11.44; Si51 3.60 2.47 11.64; N56 4.67 1.30 12.45; Si60 3.73 -0.20 12.25; Si62 6.55 1.84 12.54; N68 7.38 0.41 12.92; N91 9.05 3.19 13.91; N94 6.30 2.98 13.79; F106 5.78 -0.82 15.00; H107 4.99 0.21 15.07; O108 4.45 1.15 15.01; H109 4.52 1.35 13.64; H110 5.08 1.75 15.42", "saddle 2": "N48 7.89 2.54 11.45; Si51 3.59 2.47 11.64; N56 4.62 1.27 12.41; Si60 3.72 -0.22 12.25; Si62 6.81 1.93 12.69; N68 7.43 0.40 12.91; N91 8.97 3.01 13.88; N94 6.16 2.94 13.90; F106 5.98 -0.78 14.87; H107 5.02 0.31 15.21; O108 4.32 1.05 15.22; H109 4.48 1.40 13.45; H110 3.49 0.58 15.10", "saddle 3": "N48 8.12 2.61 11.43; Si51 3.61 2.43 11.64; N56 4.51 1.18 12.30; Si60 3.65 -0.23 12.28; Si62 7.44 2.22 13.00; N68 7.47 0.55 12.90; N91 9.02 2.78 13.78; N94 6.39 3.42 13.60; F106 5.67 1.16 14.71; H107 4.40 2.09 15.29; O108 3.74 2.83 15.33; H109 4.95 1.31 13.25; H110 3.39 2.85 14.43", "the path's end": "N48 8.11 2.56 11.45; Si51 3.60 2.44 11.61; N56 4.50 1.18 12.29; Si60 3.64 -0.24 12.29; Si62 7.40 2.25 13.20; N68 7.51 0.56 12.88; N91 9.05 2.73 13.84; N94 6.63 3.82 13.26; F106 6.58 1.89 14.66; H107 4.79 2.73 15.18; O108 4.03 3.32 15.13; H109 4.99 1.41 13.15; H110 3.53 3.03 14.35"}, "notes_on_the_results": {"doubts": ["Another proposed path, which might be lower, came to nothing in DFT. It reacted in another way first."]}, "run_times": ["search for the lowest product with the learned potential PET-MAD and D3(BJ), 2 runs (107 to 110 atoms): 490 to 763 s each on 16 vCPUs (AMD EPYC, Intel Xeon).", "search for the step's paths with the learned potential PET-MAD and D3(BJ), 2 runs (110 atoms): 13,275 to 14,755 s each on 16 vCPUs (AMD EPYC).", "starts for a second search with the learned potential PET-MAD and D3(BJ), 2 runs (110 atoms): 451 to 477 s each on 8 vCPUs (AMD EPYC).", "searches for saddles and their ends with a learned potential, and not DFT, 2 runs (110 atoms): 127 to 217 s each on one shared H100.", "r²SCAN+rVV10 relaxation in VASP, with the learned potential PET-MAD choosing the steps, 27 runs (105 to 110 atoms): 152 to 731 s each on 32 vCPUs (AMD EPYC, Intel Xeon).", "r²SCAN+rVV10 single point in VASP, after a rough start in RPBE, 37 runs (105 to 110 atoms): 152 to 286 s each on 32 vCPUs (AMD EPYC, Intel Xeon).", "r²SCAN+rVV10 relaxation of a molecule in VASP, with the learned potential PET-MAD choosing the steps, 4 runs (2 to 3 atoms): 79 to 113 s each on 8 vCPUs (AMD EPYC).", "r²SCAN+rVV10 single point of a molecule in VASP, after a rough start in RPBE, 4 runs (2 to 3 atoms): 84 to 97 s each on 8 vCPUs (AMD EPYC).", "r²SCAN+rVV10 search for saddles and their ends in VASP, with the learned potential PET-MAD choosing the steps, 2 runs (110 atoms): 7,207 to 13,278 s each on 32 vCPUs (AMD EPYC, Intel Xeon).", "first guesses at the step's saddles with the learned potential PET-MAD and D3(BJ) (107 atoms): 258 s on 16 vCPUs (AMD EPYC).", "relaxations with a learned potential, and not DFT (107 atoms): 43 s on one shared H100.", "checks of the proposed structures with the learned potential PET-MAD and D3(BJ) (107 atoms): 34 s on 8 vCPUs (AMD EPYC).", "rev-vdW-DF2 single point of a molecule in VASP, after a rough start in RPBE, 4 runs (2 to 3 atoms): 32 to 53 s each on 8 vCPUs (AMD EPYC, Intel Xeon).", "RPBE single point of a molecule in VASP, after a rough start in RPBE, 4 runs (2 to 3 atoms): 19 to 24 s each on 8 vCPUs (AMD EPYC, Intel Xeon).", "HSE06-D3(BJ) single point of a molecule in VASP, after a rough start in RPBE, 4 runs (2 to 3 atoms): 22 to 40 s each on 8 vCPUs (AMD EPYC, Intel Xeon).", "rev-vdW-DF2 single point in VASP, after a rough start in RPBE, 14 runs (105 to 110 atoms): 103 to 186 s each on 16 vCPUs (AMD EPYC, Intel Xeon).", "RPBE single point in VASP, after a rough start in RPBE, 14 runs (105 to 110 atoms): 68 to 146 s each on 16 vCPUs (AMD EPYC, Intel Xeon).", "HSE06-D3(BJ) single point in VASP, after a rough start in RPBE, 14 runs (105 to 110 atoms): 144 to 316 s each on 32 vCPUs (AMD EPYC, Intel Xeon).", "r²SCAN+rVV10 force constants by finite differences in VASP, 13 runs (105 to 110 atoms): 2,110 to 6,160 s each on 32 vCPUs (AMD EPYC, Intel Xeon).", "r²SCAN+rVV10 force constants by finite differences in VASP, 4 runs (2 to 3 atoms): 263 to 425 s each on 8 vCPUs (AMD EPYC, Intel Xeon).", "search for adsorbed complexes with the learned potential PET-MAD and D3(BJ), 3 runs (110 atoms): 897 to 1,188 s each on 16 vCPUs (AMD EPYC).", "r²SCAN+rVV10 relaxation in VASP, by BFGS steps, 2 runs (107 to 110 atoms): 583 to 622 s each on 32 vCPUs (AMD EPYC, Intel Xeon)."]}